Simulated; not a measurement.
{"material": "HfB₂ on GaN(0001)", "family": "contacts to nitride semiconductors", "design": {"semiconductor": "GaN", "face": "(0001)", "contact": "HfB2"}, "name": "HfB₂ on GaN(0001)", "semiconductor": "GaN", "semiconductor_face": "(0001)", "contact": "HfB2", "contact_structure": "AlB₂ type", "contact_space_group": "P6/mmm", "spin": "none, so any magnetic order is left out", "terminating_element": null, "segregated_element": null, "method": "Periodic cells of alternating semiconductor and contact, each with two interfaces and its own orientation of the contact, which takes the strain. The learned potential PET-MAD chose each cell's endings and arrangement. Our DFT code then relaxed all but the semiconductor's middle in r²SCAN (PAW, 480 eV). A barrier joins r²SCAN's Fermi level to the bulk's HSE06 band edges through the electrostatic potential in that middle, with spin–orbit coupling in the valence edge. It is the named face's, and the interface energy is the mean of that face's and the opposite one's. The interface energy is against the bulk semiconductor and the strained contact, whose strain energy is the learned potential's, at the chemical potentials given, which are in the middle of any range that is left free, and against the pure element for any added atoms. That with no reservoir has each cell at the potentials that favour it least, of those that the two crystals allow. A relaxation has settled once its forces are under 0.12 eV/Å and the next step promises under 0.03 eV, or once they are under 0.35 eV/Å and two steps have gained under 0.03 eV.", "check_against_measurements": {"summary": "This method failed its comparison with measurements on such contacts. Against published electron barriers of 13 contacts on GaN and AlN, it was 1.16 eV off (root mean square), though studies of n-type and p-type layers differ by more than that among themselves. Within one study, the difference between two contacts was 1.00 eV off, which is worse than the 0.42 eV of predicting none. AlGaN₂, BN, most compounds and interface energies are unchecked. That comparison came before the search was made to favour stoichiometric faces, and a rerun of most of its cases was still worse than predicting none. The calculated gaps of GaN and AlN are 3.15 and 5.61 eV, against a measured 3.43 (Liu et al., MRS Proceedings) and 6.02 (Physical Review B 82, 075208, 2010). So these values are this method's, and aren't known to be a real contact's.", "properties": {}}, "notes": ["on this polar face the barrier is rough, as the potential's slope in the semiconductor's middle is followed in a straight line to the face", "every interface is clean and at 0 K; the search lets the outer 3 to 4 Å of each crystal mix, which for a reactive metal can take up most or all of the contact, as that may be only 11 Å thick", "the search is short and can miss the lowest arrangement, and the barriers have no image lowering or band bending", "the k-mesh is shifted to leave out the zone's centre, so states at a band's very edge aren't sampled; a negative barrier means that the Fermi level lies in the band, and its size is rough", "VASP supplied the band edges' small steps from the k-mesh to the true extrema, and the spin–orbit shift", "in choosing the cells, any more or less N than a stoichiometric face has was priced at whichever end of the semiconductor's range of chemical potentials favours it least", "the search could add or remove outer atoms, so the element that meets the contact needn't be the one that usually ends this face"], "caution": "Some of these results are doubtful; see the notes after them.", "electron_barrier_eV": 1.84, "hole_barrier_eV": 1.31, "hse06_band_gap_eV": 3.15, "interface_energy_J_per_m2": -0.33, "interface_energy_with_no_reservoir_J_per_m2": 2.89, "values_are": "means over the cells", "cells_without_a_result": 0, "barrier_standard_error_eV": 0.27, "barrier_standard_error_is": "from the 0.27 eV by which such a contact's cells usually scatter", "chemical_potentials_against_the_elements_eV": {"Ga": -0.65, "N": -0.65, "Hf": -1.6, "B": -0.8}, "cells": [{"contact_face": "(0001)", "contact_strains_percent": [1.7, 1.7], "area_angstrom2": 26.4, "formula": "B24Ga23Hf17N27", "electron_barrier_eV": 1.84, "hole_barrier_eV": 1.31, "interface_energy_J_per_m2": -0.33, "rough_electron_barrier_at_the_opposite_face_eV": 2.57, "depth_of_the_deepest_atom_whose_bonding_differs_from_the_bulks_angstrom": 5.2, "k_mesh": [6, 6, 1], "largest_force_eV_per_angstrom": 0.103, "relaxation_settled": true, "thickest_mixed_layer_angstrom": 1.3, "contact_atoms": 41, "contact_atoms_over_3.6_angstrom_from_the_semiconductors": 22, "structure_from_the_learned_potential": {"lattice_angstrom": [[0.0, 5.523, 0.0], [-4.783, -2.761, 0.0], [1.594, 2.77, 39.095]], "species": ["B", "B", "B", "B", "B", "B", "Hf", "Hf", "Hf", "N", "N", "N", "Ga", "Ga", "N", "N", "N", "Ga", "Ga", "Ga", "N", "N", "N", "Ga", "Ga", "Ga", "N", "N", "N", "Ga", "Ga", "Ga", "N", "N", "N", "Ga", "Ga", "Ga", "N", "N", "N", "Ga", "Ga", "Ga", "N", "N", "N", "Ga", "Ga", "Ga", "Ga", "Ga", "Ga", "N", "N", "N", "Hf", "Hf", "N", "N", "N", "Hf", "Hf", "Hf", "B", "B", "B", "B", "B", "B", "Hf", "Hf", "Hf", "B", "B", "B", "B", "B", "B", "Hf", "Hf", "Hf", "B", "B", "B", "B", "B", "B", "Hf", "Hf", "Hf"], "cartesian_positions_angstrom": [[-1.6, 2.759, -14.037], [-3.181, -0.002, -14.036], [0.0, 5.508, -14.037], [0.002, 1.834, -13.994], [-1.592, -0.927, -13.966], [-3.187, 1.834, -13.966], [-1.547, 0.942, -12.299], [0.001, 3.625, -12.298], [-3.232, -1.82, -12.297], [-1.731, 2.838, -10.974], [-4.779, 2.596, -10.973], [-3.046, 0.076, -10.972], [-3.184, 1.835, -9.962], [-1.591, -0.925, -9.963], [-3.185, 1.841, -8.103], [-1.593, 4.602, -8.104], [-4.781, -0.921, -8.036], [-3.24, -0.031, -7.462], [-4.781, -2.699, -7.463], [-1.537, 2.73, -7.462], [-3.173, 0.007, -5.503], [0.001, -0.014, -5.504], [-1.608, 2.769, -5.504], [0.001, 1.842, -4.889], [-1.592, -0.92, -4.871], [-3.188, 1.841, -4.871], [0.0, 1.841, -2.917], [-1.594, -0.92, -2.917], [-3.188, 1.841, -2.917], [-3.188, 0.0, -2.277], [0.0, 0.0, -2.277], [-1.594, 2.761, -2.277], [-3.188, 0.0, -0.32], [0.0, 0.0, -0.32], [-1.594, 2.761, -0.32], [0.0, 1.841, 0.32], [-1.594, -0.92, 0.32], [-3.188, 1.841, 0.32], [0.0, 1.841, 2.277], [-1.594, -0.92, 2.277], [-3.188, 1.841, 2.277], [-3.188, 0.0, 2.917], [0.0, 0.0, 2.917], [-1.594, 2.761, 2.917], [-3.191, -0.002, 4.888], [-0.003, -0.001, 4.888], [-1.599, 2.759, 4.855], [-0.015, 1.847, 5.538], [-1.597, -0.936, 5.537], [-3.179, 1.846, 5.538], [-1.594, 4.487, 8.044], [-0.096, 1.892, 8.045], [-3.093, 1.892, 8.045], [-4.66, 0.991, 9.055], [-1.598, 0.771, 9.055], [-3.32, -1.77, 9.058], [-0.003, 5.519, 10.398], [-3.191, -0.004, 10.4], [-4.697, -0.975, 11.682], [-1.599, -0.82, 11.683], [-3.282, 1.786, 11.683], [-0.041, 3.66, 13.008], [-1.599, 0.961, 13.008], [-3.158, 3.66, 13.009], [-0.004, 5.52, 14.696], [-3.193, -0.003, 14.696], [-1.599, 2.758, 14.713], [0.003, 1.836, 14.746], [-3.199, 1.836, 14.747], [-1.598, -0.914, 14.747], [-3.194, -1.841, 16.458], [-0.003, 3.682, 16.458], [-1.598, 0.919, 16.458], [-3.19, 1.841, 18.181], [-0.003, 1.841, 18.181], [-1.596, -0.921, 18.181], [-1.597, 2.76, 18.179], [-3.191, -0.001, 18.18], [-0.003, -0.001, 18.18], [-3.191, -1.84, 19.906], [-0.002, 3.682, 19.906], [-1.597, 0.921, 19.906], [-3.189, 1.842, 21.631], [-0.001, 1.842, 21.63], [-1.595, -0.919, 21.63], [-1.596, 2.761, 21.628], [-3.19, 0.001, 21.628], [-0.001, 0.0, 21.628], [-3.189, -1.836, 23.35], [-0.003, 3.683, 23.351], [-1.593, 0.922, 23.351]]}, "structure_relaxed_in_r2scan": {"lattice_angstrom": [[0.0, 5.523, 0.0], [-4.783, -2.761, 0.0], [1.577, 2.771, 39.115]], "species": ["B", "B", "B", "B", "B", "B", "Hf", "Hf", "Hf", "N", "N", "N", "Ga", "Ga", "N", "N", "N", "Ga", "Ga", "Ga", "N", "N", "N", "Ga", "Ga", "Ga", "N", "N", "N", "Ga", "Ga", "Ga", "N", "N", "N", "Ga", "Ga", "Ga", "N", "N", "N", "Ga", "Ga", "Ga", "N", "N", "N", "Ga", "Ga", "Ga", "Ga", "Ga", "Ga", "N", "N", "N", "Hf", "Hf", "N", "N", "N", "Hf", "Hf", "Hf", "B", "B", "B", "B", "B", "B", "Hf", "Hf", "Hf", "B", "B", "B", "B", "B", "B", "Hf", "Hf", "Hf", "B", "B", "B", "B", "B", "B", "Hf", "Hf", "Hf"], "cartesian_positions_angstrom": [[-1.591, 2.757, -14.06], [-3.176, -0.004, -14.062], [0.008, 5.51, -14.061], [0.007, 1.834, -13.99], [-1.587, -0.927, -13.974], [-3.181, 1.834, -13.975], [-1.547, 0.933, -12.301], [0.009, 3.631, -12.302], [-3.217, -1.826, -12.306], [-1.738, 2.842, -10.968], [-4.788, 2.595, -10.971], [-3.049, 0.084, -10.971], [-3.19, 1.84, -9.963], [-1.596, -0.922, -9.962], [-3.19, 1.842, -8.098], [-1.596, 4.603, -8.098], [-4.784, -0.92, -8.049], [-3.245, -0.031, -7.46], [-4.784, -2.697, -7.46], [-1.54, 2.73, -7.46], [-3.177, 0.007, -5.5], [-0.0, -0.013, -5.5], [-1.607, 2.768, -5.5], [-0.0, 1.841, -4.885], [-1.594, -0.92, -4.868], [-3.189, 1.841, -4.868], [0.0, 1.841, -2.917], [-1.594, -0.92, -2.917], [-3.188, 1.841, -2.917], [-3.188, 0.0, -2.277], [0.0, 0.0, -2.277], [-1.594, 2.761, -2.277], [-3.188, 0.0, -0.32], [0.0, 0.0, -0.32], [-1.594, 2.761, -0.32], [0.0, 1.841, 0.32], [-1.594, -0.92, 0.32], [-3.188, 1.841, 0.32], [0.0, 1.841, 2.277], [-1.594, -0.92, 2.277], [-3.188, 1.841, 2.277], [-3.188, 0.0, 2.917], [0.0, 0.0, 2.917], [-1.594, 2.761, 2.917], [-3.188, -0.001, 4.884], [0.0, -0.002, 4.884], [-1.594, 2.76, 4.855], [-0.011, 1.846, 5.537], [-1.594, -0.936, 5.538], [-3.176, 1.846, 5.537], [-1.594, 4.501, 8.031], [-0.082, 1.885, 8.03], [-3.103, 1.886, 8.031], [-4.656, 0.989, 9.031], [-1.592, 0.772, 9.031], [-3.31, -1.773, 9.029], [-0.001, 5.521, 10.397], [-3.19, -0.003, 10.397], [-4.688, -0.978, 11.671], [-1.593, -0.817, 11.673], [-3.28, 1.784, 11.673], [-0.038, 3.662, 13.001], [-1.598, 0.958, 13.002], [-3.16, 3.662, 13.004], [-0.003, 5.522, 14.681], [-3.192, -0.001, 14.681], [-1.598, 2.761, 14.693], [0.002, 1.837, 14.761], [-3.196, 1.837, 14.76], [-1.597, -0.915, 14.76], [-3.193, -1.841, 16.454], [-0.005, 3.681, 16.454], [-1.597, 0.921, 16.454], [-3.192, 1.841, 18.194], [-0.003, 1.841, 18.195], [-1.598, -0.92, 18.195], [-1.6, 2.762, 18.174], [-3.193, 0.001, 18.171], [-0.005, 0.0, 18.171], [-3.193, -1.84, 19.908], [-0.004, 3.683, 19.908], [-1.6, 0.921, 19.908], [-3.194, 1.842, 21.64], [-0.005, 1.843, 21.642], [-1.6, -0.919, 21.643], [-1.6, 2.764, 21.618], [-3.195, 0.002, 21.617], [-0.008, 0.003, 21.617], [-3.195, -1.839, 23.355], [-0.006, 3.684, 23.355], [-1.6, 0.922, 23.355]]}}], "notes_on_the_results": {"notes": ["in cell 1 one or more of the contact's atoms have at least four N neighbours, as in their nitride, which the mixed layer's thickness can miss; the barrier is that of this reacted interface", "in cell 1 the two interfaces together hold much more N than the semiconductor's formula gives, as the search could add and remove atoms; a real contact with less N to draw on could have another barrier", "a negative interface energy may mean that the two crystals gain by reacting, or may come from where a free chemical potential was put in its range. The barrier is that of the arrangements found, and another search could give a different one", "the search could add or remove atoms at the chemical potentials given, as if from a reservoir, and the interface energy includes what that gained; had the two crystals been their only source, with pure elements left over, the same cells would give 2.89 J/m², or less if those elements reacted in turn"]}, "run_times": ["structure search with the learned potential PET-MAD, 2 runs (91 to 209 atoms): 699 to 1,007 s each on 16 vCPUs (AMD EPYC).", "r²SCAN relaxation in our DFT code (91 atoms): 147 s on 16 vCPUs (AMD EPYC).", "r²SCAN single point in our DFT code (91 atoms): 361 s on 16 vCPUs (AMD EPYC)."]}